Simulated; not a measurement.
{"formula": "SrMgSnBr6", "space_group": "P4_2nm", "property": "electric field gradients and quadrupole couplings", "method": {"name": "r²SCAN+rVV10", "program": "dft", "known_error": "In our tests on 74 crystals, 83 quadrupole couplings of various elements lay typically 10% from the measured ones, and within 25% four times in five, though small ones can be far off."}, "notes": ["The gradients are for atoms at rest. Vzz is the tensor's principal value of largest size. A coupling is the size of eQVzz/h, for the isotope's tabulated quadrupole moment Q (Stone, IAEA, INDC(NDS)-0833, 2021). A site's number counts its element's sites in the structure's order.", "Spin–orbit coupling is left out, which can move the gradients at and beside Sn. In our tests it moved some heavy elements' by next to nothing, and Bi's in Bi₂Se₃ by over half.", "The remaining notes are on the crystal's structure and ground state.", "The gap of a halide in r²SCAN+rVV10 is typically 25 to 35% too narrow, by our tests.", "With spin–orbit coupling a gap in r²SCAN+rVV10 is usually too narrow, so it needn't be nearer the real one than the gap without."], "caution": "Some of these results are doubtful; see the notes after them.", "structure": {"cell": {"a": 6.783, "c": 13.003}, "sites": [["Sr", "2a", 0, 0, 0], ["Mg", "2a", 0, 0, 0.3337], ["Sn", "2a", 0, 0, 0.6677], ["Br", "4c", 0.1867, 0.1867, 0.486], ["Br", "4c", 0.1919, 0.1919, 0.1845], ["Br", "4c", 0.2173, 0.2173, 0.8316]], "relaxed_in": "r²SCAN+rVV10", "starting_structure": "a calculated one from the Alexandria database"}, "values": {"sites": {"Sr": {"Vzz_1e21_V_per_m2": -1.4, "asymmetry": 0.76, "isotope": "87Sr", "quadrupole_coupling_size_MHz": 10.3, "highest_NQR_line_MHz": 1.64}, "Mg": {"Vzz_1e21_V_per_m2": 0.3, "asymmetry": 0.81, "isotope": "25Mg", "quadrupole_coupling_size_MHz": 1.43, "highest_NQR_line_MHz": 0.39}, "Sn": {"Vzz_1e21_V_per_m2": -1.7, "asymmetry": 0.37}, "Br1": {"Vzz_1e21_V_per_m2": -14.9, "asymmetry": 0.35, "Vzz_axis": "at right angles to c", "isotope": "79Br", "quadrupole_coupling_size_MHz": 112, "highest_NQR_line_MHz": 56.9}, "Br2": {"Vzz_1e21_V_per_m2": 16.7, "asymmetry": 0.87, "Vzz_axis": "at 25° to its shortest bond (to Mg)", "isotope": "79Br", "quadrupole_coupling_size_MHz": 125, "highest_NQR_line_MHz": 69.8}, "Br3": {"Vzz_1e21_V_per_m2": 17.4, "asymmetry": 0.98, "isotope": "79Br", "quadrupole_coupling_size_MHz": 130, "highest_NQR_line_MHz": 74.5}}}, "ground_state": {"method": "r²SCAN+rVV10", "program": "dft", "energy_above_hull_meV_per_atom": 73, "magnetic_order": "none"}, "notes_on_the_results": {"notes": ["By Löwdin's projections, Br1's p orbital along the axis of Vzz holds 1.92 electrons, and the two across it 1.80 each on average; Br2's p orbital along the axis of Vzz holds 1.75 electrons, and the two across it 1.89 each on average; Br3's p orbital along the axis of Vzz holds 1.76 electrons, and the two across it 1.88 each on average. These counts move charge from anions to cations, so they compare only between sites with like neighbours, and to about 0.03 electron. In our tests an imbalance of under 0.2 electron followed the gradient poorly.", "Where the asymmetry is near 1, Vzz's sign and axis say little."]}, "run_times": {"this_property": ["r²SCAN+rVV10 single point with electric field gradients (18 atoms, 64 k-points): 71 s on 4 vCPUs (Intel Xeon).", "r²SCAN+rVV10 single point (18 atoms, 64 k-points): 80 s on 4 vCPUs (Intel Xeon).", "Together these used 10 vCPU-minutes."]}}